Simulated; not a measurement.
{"property": "adsorption energy", "adsorbate": "CF3", "adsorbate_name": "trifluoromethyl radical", "adsorbate_formula": "CF3", "surface": "bare Ir(111)", "series": ["Adsorption of CFx on bare Ir(111), changing the number of F", "Adsorption of CF3 on the close-packed faces of bare metals, changing the metal"], "definition": "The energy of the slab with one adsorbate, less those of the relaxed clean slab and the free adsorbate, so that a negative one means binding. It has no zero-point, thermal or spin–orbit term.", "method": "Plane-wave PAW DFT, with a dipole correction and Gaussian smearing of 0.2 eV, extrapolated to none. r²SCAN+rVV10 relaxed the slabs at a cutoff of 570 eV with a shifted 2×2 mesh, and their energies are single points with a shifted 3×3 mesh. rev-vdW-DF2 and vdW-DF2 each relaxed the lowest structure and its references again, with no search of its own (so a looser form may be lower in it) and with the slab scaled to its own lattice, at 510 eV (570 for vdW-DF2). The free adsorbate is in a box, at Γ with 0.01 eV of smearing. The DFT code's cutoffs are the middle of a smooth edge, and its single points have its search for lower electronic states. The slab's runs have no spin, and that with the adsorbate was tested for a magnetic state.", "slab": "The slab was cut from the bulk crystal, with 4 atomic layers. The lowest 2 are held at the bulk's places. Its cell has 64 Ir, and one adsorbate on one side, which is 0.98 per nm².", "search": "The learned potential PET-MAD with D3 and another learned potential proposed poses from 208 starts and 48 further moves. DFT took a few steps in 10 trials, and went on to relax 4. The search was for the whole molecule, and didn't look for its reactions, whose products may lie much lower. Starts were put in contact, so a barrier may lie between the gas and a structure here.", "known_errors": "Against 21 measured energies of atoms, CH₃, CO and NO on late transition metals, most at a higher coverage than ours, r²SCAN+rVV10 failed our check. It missed them by 0.55 eV on average (23% of their mean), always binding too strongly, and changes between like cases by 0.14 eV (38%). The other methods' errors in the energies were 20% in rev-vdW-DF2, 8% in vdW-DF2 and 8% in RPBE. For CO and NO alone r²SCAN+rVV10's error was 51%, and it put CO on another site on 4 of 5 metals where it is measured on top. None of those adsorbates had F. Against the RPA on its own structures, on Cu, Ru, Mo and TiN, r²SCAN+rVV10 bound molecules more strongly by 0.42 eV on average (44%, in 38 cases), and atoms and radicals by 0.45 eV (12%, in 17). rev-vdW-DF2 did so by 21% and 13%. In 70 random cases, two searches that were at least as thorough as this one differed by over 0.05 eV in five (by up to 1.2 eV, or about 50%), and in a sixth only one of them found a minimum with the molecule whole. So a lower structure is missed in a few per cent or more. In 25 cases, 1.3 to 2 times the area moved the energy by 0.02 eV on average (1%), and 0.19 at most. On ten metallic faces two more held layers moved CO's and O's energies by 0.06 eV on average (2%), and by 0.13 at most. ", "adsorption_energy_eV": {"r²SCAN+rVV10": -2.45, "rev-vdW-DF2": -2.34, "vdW-DF2": -2.09}, "agreement": "The 3 functionals agree on the sign. They span 0.36 eV, or 15% of r²SCAN+rVV10's value.", "in_r²SCAN+rVV10": {"geometry": {"about": "A bond here is a distance within 0.4 Å of the sum of two covalent radii, or 0.3 Å with H.", "binding": "Its C is bonded to 1 Ir of the surface.", "bonds_to_the_surface": {"adsorbate C (which had bonds to 3 F) to surface Ir": {"ang": [2.06], "bond_index_ICOBI": [0.67]}}, "height_of_its_lowest_C_over_the_outermost_Ir_ang": 2.19, "its_most_changed_bonds_free_and_adsorbed_ang": {"C–F": [[1.32, 1.36], [1.32, 1.36], [1.32, 1.359]]}, "angles_free_and_adsorbed_deg": {"at its bonded C": [[111.2, 111.2, 111.2], [105.4, 105.4, 105.4]]}, "largest_move_in_the_slab_but_for_H_ang": {"Ir": 0.14}, "shortest_distance_to_its_periodic_images_ang": 9.01}, "parts_of_the_energy_eV": {"straining_the_slab": 0.12, "straining_the_adsorbate": 0.3, "joining_the_two_in_those_shapes": -2.87}, "rVV10's_term_within_the_whole_eV": -0.28, "bader_charges_e": {"net_on_the_adsorbate's_atoms": -0.34, "at_its_closest_bonds_before_and_after": {"adsorbate C (which had bonds to 3 F)": [1.99, 1.69], "surface Ir": [-0.07, 0.09]}}, "dipole_of_the_free_adsorbate_debye": 0.27, "work_function_clean_and_covered_eV": [5.63, 5.99], "d_band_centre_of_the_clean_site_from_the_fermi_level_eV": {"Ir": -2.32}, "moments_muB": {"free_adsorbate": 1.0, "clean_slab": 0.0, "slab_with_the_adsorbate": 0.0, "of_which_on_the_adsorbate_by_hirshfeld": 0.0}, "vibrations": {"about": "Harmonic and unscaled. The slab is fixed. Modes against the surface are rough, and those under 100 cm⁻¹ aren't listed.", "free_per_cm": [1230, 1227, 1079, 700, 505, 505], "adsorbed_per_cm": [1024, 1014, 1013, 713, 516, 515, 260, 259, 242], "change_of_zero_point_energy_on_adsorption_eV": 0.03}, "structure": {"about": "In Å, from the slab's nearest atom, with z along the outward normal.", "cell_ang": [[10.844, 0.0, 0.0], [-5.422, 9.391, 0.0], [0.0, 0.0, 24.0]], "adsorbate": ["C -0.01 0.00 2.06", "F -0.61 -1.10 2.59", "F 1.24 0.03 2.60", "F -0.66 1.07 2.60"], "nearest_atoms_of_the_slab": ["Ir 0.00 0.00 0.00", "Ir -1.36 -2.36 -0.15", "Ir -1.36 2.36 -0.14", "Ir 2.73 0.00 -0.14", "Ir -2.73 0.00 -0.14", "Ir 1.36 2.36 -0.15", "Ir 1.36 -2.36 -0.15", "Ir -4.07 2.35 -0.14", "Ir 0.00 -4.70 -0.14", "Ir 4.07 2.35 -0.14"]}}, "as_the_other_functionals_relaxed_it": {"rev-vdW-DF2": {"lattice_longer_by_percent": 0.6, "bond_from_its_C_to_Ir_ang": 2.08}, "vdW-DF2": {"lattice_longer_by_percent": 4.0, "bond_from_its_C_to_Ir_ang": 2.11}}, "orbital_levels_from_the_vacuum_eV": {"about": "An empty level within 1.2 eV of the vacuum is left out.", "r²SCAN+rVV10": {"free_adsorbate": {"highest_filled": -6.77, "lowest_empty": -2.92}}}, "runs_below": "They are those on the slab with its adsorbate, and any that ran out of memory. The references' had like inputs, and are left out with their warnings. The first steps were stopped after six on purpose, which the DFT code can call a failure.", "run_times": ["relaxations with a learned potential, and not DFT (68 atoms): 16 s on one shared H100.", "search for poses with the learned potential PET-MAD-S 1.6.0 and D3 (68 atoms): 485 s on 16 vCPUs (Intel Xeon).", "r²SCAN+rVV10 first steps from several poses in the DFT code, 3 runs (68 atoms): 264 to 2,128 s each on 8 vCPUs (AMD EPYC, Intel Xeon).", "r²SCAN+rVV10 relaxation, 2 runs (68 atoms): 350 to 438 s each on 8 vCPUs (AMD EPYC, Intel Xeon).", "r²SCAN+rVV10 forces at displaced structures, for vibrations, in the DFT code (68 atoms): 1,184 s on 8 vCPUs (AMD EPYC).", "r²SCAN+rVV10 single point (68 atoms): 2,152 s on 16 vCPUs (Intel Xeon).", "r²SCAN+rVV10 single point (68 atoms): 357 s on 8 vCPUs (AMD EPYC).", "rev-vdW-DF2 relaxation (68 atoms): 132 s on 8 vCPUs (AMD EPYC).", "rev-vdW-DF2 single point (68 atoms): 84 s on 8 vCPUs (AMD EPYC).", "vdW-DF2 relaxation (68 atoms): 149 s on 8 vCPUs (AMD EPYC).", "vdW-DF2 single point (68 atoms): 293 s on 8 vCPUs (Intel Xeon)."]}